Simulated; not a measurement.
{"formula": "FeIn2TiO6", "space_group": "P1", "property": "magnetic ground state among collinear orders", "method": {"name": "r²SCAN+U (U = 2.5 eV on Fe and 1.4 eV on Ti)", "program": "dft", "known_error": "On oxides and halides with a U in our tests, it told rightly whether a magnet has a net moment or is an antiferromagnet in 158 of 184, missed measured ordered moments by 0.3 μB on average, and gave an order to 10 of 11 that really have none. Its competing phases and elements may have used any of our builds. Put on one zero, their energies agreed within 0.13 meV per atom in nine of ten, but about one magnetic run in fifty ended in another state."}, "notes": ["The moments are spins alone, and a site's is that within a sphere whose radius is about 0.4 of its atom's shortest bond.", "A label such as O2 counts that element's sites, in the structure's order.", "In our tests on oxides, the gap in r²SCAN with a U missed measured ones by 0.5 eV on average, and was about as often too wide as too narrow."], "caution": "Some of these results are doubtful; see the notes after them.", "structure": {"cell": {"a": 5.312, "b": 5.335, "c": 5.616, "alpha": 91.2, "beta": 117.44, "gamma": 119.47}, "sites": [["Fe", "1a", 0, 0, 0], ["In", "1a", 0.4329, 0.714, 0.1531], ["In", "1a", 0.4328, 0.214, 0.6541], ["Ti", "1a", 0.0067, 0.5009, 0.5163], ["O", "1a", 0.1839, 0.7734, 0.3347], ["O", "1a", 0.1925, 0.8881, 0.8177], ["O", "1a", 0.4959, 0.6149, 0.8104], ["O", "1a", 0.5534, 0.4082, 0.332], ["O", "1a", 0.9224, 0.1402, 0.3225], ["O", "1a", 0.9236, 0.31, 0.8089]], "relaxed_in": "r²SCAN+U (U = 2.5 eV on Fe and 1.4 eV on Ti)", "starting_structure": "a calculated one from the Alexandria database"}, "values": {"magnetic_order": "antiferromagnetic", "kind_of_order_is_decided_in_this_method": true, "net_moment_μB_per_formula_unit": 0.0, "site_moments_μB": {"Fe": [3.38, -3.38], "O2": [0.05, -0.05]}, "list_of_orders": [{"order": "the ground state's order (spins opposed in none of the Fe–Fe pairs at 5.31 Å, none at 5.33 Å, all at 5.62 Å and all at 5.68 Å)", "energy_meV_per_magnetic_atom": -0.5}, {"order": "spins opposed in all of the Fe–Fe pairs at 5.31 Å, all at 5.33 Å, all at 5.62 Å and none at 5.68 Å", "energy_meV_per_magnetic_atom": -0.2}, {"order": "spins opposed in all of the Fe–Fe pairs at 5.31 Å, none at 5.33 Å, half at 5.62 Å and all at 5.68 Å", "energy_meV_per_magnetic_atom": -0.2}, {"order": "spins opposed in all of the Fe–Fe pairs at 5.31 Å, all at 5.33 Å, none at 5.62 Å and all at 5.68 Å", "energy_meV_per_magnetic_atom": -0.1}, {"order": "parallel spins", "energy_meV_per_magnetic_atom": 0}]}, "ground_state": {"method": "r²SCAN+U", "program": "dft", "energy_above_hull_meV_per_atom": 52}, "notes_on_the_results": {"notes": ["By their coarse meshes of k-points, the list's energies can be several meV off.", "The lowest orders that were compared lie within 1 meV per magnetic atom of each other, so in this method the crystal would order only below about 10 K, if at all, unless other pairs of spins couple more strongly.", "Spins are parallel out to 5.37 Å, and opposed in all of the Fe–Fe pairs at 5.62 Å and in all at 5.68 Å. The spins form alternating (001) layers, 4.7 Å apart.", "This is the lowest state found from nine collinear starts. The list's distances and energies, per Fe, are from rougher runs with fewer k-points, on the structure relaxed from parallel spins. With the full k-points, and relaxed only where that promised a gain, this state lies 0.5 meV per Fe below parallel spins. Relaxing this order promised next to no gain, so its structure is the one to which the parallel start relaxed. The list leaves out further states, from 0.0 up.", "The electrons with a U may settle in several states, and this is the lowest that a search found in this cell."]}}